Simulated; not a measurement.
{"formula": "Li2Ni3Ge2", "space_group": "R-3m", "property": "band gap", "method": {"name": "HSE06, without phonons or spin–orbit coupling", "program": "dft", "known_error": "In our tests HSE06 closed several narrow gaps, of up to 0.3 eV, and an optical one of 0.75 eV. A zero can also be false where the real crystal has a lower symmetry."}, "values": {"band_gap_eV": 0.0}, "structure": {"cell": {"a": 3.978, "c": 19.424}, "sites": [["Li", "6c", 0, 0, 0.1352], ["Ni", "3a", 0, 0, 0], ["Ni", "6c", 0, 0, 0.2789], ["Ge", "6c", 0, 0, 0.4039]], "relaxed_in": "r²SCAN", "starting_structure": "a calculated one from the Alexandria database"}, "ground_state": {"method": "r²SCAN", "program": "dft", "energy_above_hull_meV_per_atom": 0, "band_gap_eV": 0.0, "magnetic_order": "none"}, "notes_on_the_results": {"notes": ["The remaining notes are on the crystal's structure and ground state.", "The crystal's relaxation began in space group C2/m with 7 atoms in the primitive cell, and ended within 0.03 Å of the higher symmetry of space group R-3m."]}, "run_times": {"this_property": ["HSE06 single point with band energies (7 atoms, 196 k-points, bands at 7 k-points): 26 s on 16 vCPUs (Intel Xeon)."]}}